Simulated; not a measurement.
{"material": "amorphous SiO₂/largely crystalline HfO₂ with an oxide layer of 75% Ra and 25% Dy", "family": "dipole layers between amorphous silica and largely crystalline hafnia", "design": {"dopant": "Ra", "codopant": "Dy", "share": 25}, "added_cations_1e14_per_cm2": {"Dy": 1.81, "Ra": 5.44}, "method": "Learned potentials made this structure. NEP89 quenched the two films, and PET-MAD relaxed them, and then, with every mass set to 25 u, melted the middle of the stack at 5000 K, held it at 3200 K for 4.5 ps, cooled it to 1400 K in 9 ps and then to 100 K, and relaxed it. r²SCAN in our DFT code at 500 eV (PAW, Γ point, dipole correction) then relaxed it for up to 12 steps, towards 0.12 eV/Å. Atoms tagged 0 stayed where the potentials put them, and those tagged 2 moved as one body. The undoped stacks' and crystalline oxides' values were calculated beforehand in our DFT code, with the same PAW files. A threshold shift is the vacuum step of a blank, which is the same stack with a layer of HfO₂, less this stack's. The learned potential is poor for open 4f shells, so it melted Y in place of Dy, and only the DFT relaxation tells the two apart. There Dy is trivalent, with its 4f electrons held in the core, so their levels are left out of the gap.", "check_against_measurements": "This method missed its check: for six elements, differences between mean shifts were 0.32 V off, where 0.25 was allowed and predicting no change gives 0.44. That supports a large change's direction, and not its size. The other quantities are unchecked. Measured with Dy alone, in other stacks: about −0.25 V from a 1 nm cap, of which an unknown share reached the interface (Van Elshocht et al., Journal of Vacuum Science and Technology B 27, 209, 2009). No measured shift was compared for Ra.", "limits": "There is no silicon channel, gate metal or fixed charge, and the layer was put at the interface by hand. The potentials have no explicit long-range electrostatics. PET-MAD's energies favour large dipoles more than r²SCAN's do, so it probably exaggerates differences between layers. The slab's free faces can set its gap. The melt's height is fixed by an assumed volume for each oxide, which the added thickness mostly repeats.", "note": "This is one small glass. Its step scatters from glass to glass by 0.6 to 1.2 V, depending on the layer, so only the mean of many is a prediction. A state's shares are as our DFT code divides it among the atoms, and another division would give other shares.", "caution": "Some of these results are doubtful; see the notes after them.", "zero_of_the_shifts": "The blank only adds HfO₂ to HfO₂, which should shift nothing, yet its vacuum step lies 0.26 ± 0.05 V from that of the stack with no layer, for an unknown cause. So the zero of these shifts is unsure by about that much, and those from the blank were mostly more negative than the measured ones.", "threshold_shift_of_all_cells_V": {"mean": -1.025, "standard_error": 0.08, "cells": 124, "mean_from_the_stack_with_no_layer": -0.768}, "r2SCAN": {"vacuum_step_hafnia_less_silica_eV": -0.523, "slab_gap_eV": 3.625, "highest_filled_state_shares": {"O": 0.9, "Si": 0.0, "Hf": 0.02, "Ra": 0.07, "Dy": 0.01}, "lowest_empty_state_shares": {"O": 0.64, "Si": 0.1, "Hf": 0.05, "Ra": 0.21, "Dy": 0.01}, "threshold_shift_V": -1.179, "largest_force_left_eV_per_angstrom": 0.049, "dopants": {"Dy": {"effective_coordination_number": 5.97, "oxygen_bond_angstrom": 2.31, "share_of_its_oxygens_on_Si": 0.31, "share_of_its_oxygens_on_Hf": 0.62}, "Ra": {"effective_coordination_number": 5.28, "oxygen_bond_angstrom": 2.757, "share_of_its_oxygens_on_Si": 0.39, "share_of_its_oxygens_on_Hf": 0.57}}, "Si_O_Si_bridges": 45, "oxygens_on_one_Si": 6, "O_O_bonds": 0}, "structure_from_the_learned_potentials": {"cell_angstrom": [10.5, 10.5, 30.0], "elements": "O O O O O Si Si Si Si O Si Si O O O O O O O O Si Si O O Si Si O O O O Si O O Si Si O O Si O O Si Si Si Si O Si O O O O O O Si Si O O O Si O O O O O Si O O O O O Si O O Hf O Hf Hf Hf Hf O O O O O O O O O O O Hf O O O O O O O O O O O O O O Hf Hf Hf O O O O O Hf Hf Hf O O O O O Hf Hf Hf Hf Hf Hf O Hf O Hf Hf O O O O O Hf Hf O O Hf O O O O Ra O O O O Ra O Dy O Dy Ra O Ra O Ra Ra", "tags": "01101001111001001110010101100011110000111111101110000111000000000011100122111121112121122122212112121221121221212121121212212222112211112122211211111111111111111", "positions_angstrom": [[1.5, 6.109, 8.809], [0.01, 2.745, 11.014], [9.255, 1.058, 12.647], [9.453, 1.032, 5.482], [9.875, 5.303, 11.862], [4.208, 8.184, 6.487], [9.647, 2.476, 6.277], [6.662, 6.396, 11.818], [9.582, 6.97, 11.791], [3.543, 9.976, 11.03], [6.997, 4.201, 9.715], [3.072, 6.487, 8.675], [7.533, 4.379, 8.178], [6.45, 5.566, 10.422], [8.498, 3.562, 5.863], [2.8, 2.696, 7.801], [2.281, 1.579, 10.091], [1.962, 5.848, 14.819], [2.38, 6.896, 12.379], [9.347, 2.106, 7.84], [7.524, 4.675, 6.592], [9.75, 4.148, 10.666], [7.769, 8.031, 7.92], [8.22, 3.678, 10.65], [6.704, 9.218, 7.95], [10.499, 6.484, 9.043], [5.326, 7.416, 11.939], [3.265, 4.152, 5.716], [8.193, 6.123, 6.207], [9.105, 8.671, 5.68], [2.42, 5.49, 13.366], [4.105, 2.805, 11.763], [9.954, 7.763, 13.101], [5.669, 2.396, 11.557], [9.963, 10.041, 5.993], [0.976, 9.902, 5.474], [5.645, 8.907, 6.765], [2.952, 1.328, 8.665], [5.789, 0.741, 11.271], [1.895, 4.033, 12.768], [3.899, 6.644, 11.745], [2.318, 0.549, 11.336], [10.036, 1.142, 11.268], [3.032, 2.823, 12.97], [9.929, 4.974, 9.292], [2.338, 2.895, 6.244], [6.459, 2.798, 12.887], [3.674, 6.529, 10.177], [5.938, 3.033, 10.055], [3.351, 7.867, 7.84], [0.69, 3.065, 6.112], [9.98, 10.101, 7.615], [4.397, 5.188, 6.355], [4.958, 10.36, 10.162], [5.881, 9.226, 9.439], [4.062, 5.388, 12.864], [5.934, 4.643, 6.152], [2.359, 10.478, 6.089], [3.961, 5.355, 7.923], [3.424, 9.337, 5.667], [2.252, 0.192, 7.721], [2.692, 1.472, 5.494], [4.458, 0.77, 8.929], [8.807, 7.499, 6.814], [10.143, 7.243, 7.677], [4.354, 6.725, 5.74], [10.254, 7.389, 10.358], [7.976, 7.318, 11.546], [9.152, 0.626, 9.999], [9.003, 0.622, 8.397], [7.481, 0.161, 7.967], [0.784, 0.031, 11.369], [4.059, 4.946, 24.098], [5.208, 3.195, 24.522], [8.48, 8.924, 20.306], [3.663, 6.835, 17.526], [0.484, 7.023, 19.27], [1.598, 9.936, 18.082], [10.458, 3.204, 24.526], [1.593, 0.255, 20.703], [4.171, 6.258, 20.807], [1.544, 3.179, 20.744], [2.766, 3.202, 24.473], [6.875, 6.276, 20.738], [5.529, 4.946, 22.708], [4.874, 7.863, 18.728], [9.363, 7.079, 20.56], [5.528, 8.448, 22.706], [10.455, 10.203, 24.521], [7.165, 3.091, 17.143], [8.013, 10.202, 24.472], [8.055, 8.452, 22.514], [5.53, 1.449, 22.703], [5.36, 2.778, 16.587], [2.764, 10.199, 24.469], [9.181, 3.048, 20.324], [2.843, 8.652, 16.879], [2.808, 1.454, 22.514], [9.74, 5.539, 18.649], [2.806, 8.453, 22.509], [9.305, 0.276, 20.368], [5.206, 10.198, 24.519], [5.203, 6.696, 24.521], [7.957, 9.289, 15.753], [5.581, 4.822, 20.083], [1.394, 10.204, 22.996], [3.364, 1.344, 20.48], [8.057, 4.95, 22.517], [10.454, 6.7, 24.522], [1.431, 6.394, 20.92], [8.012, 6.705, 24.472], [7.675, 9.016, 18.559], [6.647, 3.198, 22.996], [7.63, 1.548, 20.419], [1.397, 3.205, 22.998], [4.407, 10.205, 20.526], [7.276, 1.448, 18.484], [8.058, 1.454, 22.515], [6.918, 10.193, 20.926], [8.016, 3.202, 24.473], [2.692, 4.929, 20.254], [4.056, 8.447, 24.095], [9.307, 8.451, 24.1], [8.581, 5.118, 20.249], [6.643, 6.698, 22.997], [9.31, 4.95, 24.101], [2.762, 6.703, 24.465], [4.062, 1.448, 24.097], [0.607, 10.14, 16.373], [0.214, 1.707, 20.17], [6.645, 10.199, 22.996], [0.278, 8.453, 22.71], [1.957, 5.804, 18.398], [6.65, 3.254, 20.929], [0.398, 1.306, 18.303], [4.222, 5.001, 18.592], [9.31, 1.453, 24.101], [3.894, 8.272, 20.515], [0.28, 1.457, 22.71], [2.807, 4.948, 22.512], [1.392, 6.702, 22.993], [10.346, 8.862, 18.681], [8.391, 1.901, 16.099], [0.278, 4.952, 22.708], [7.171, 4.565, 18.739], [1.459, 8.73, 14.444], [4.083, 3.29, 20.428], [3.072, 0.942, 18.457], [3.64, 3.101, 14.42], [6.849, 5.646, 13.206], [8.966, 3.394, 13.922], [2.298, 8.364, 19.4], [5.484, 4.492, 14.595], [4.802, 6.183, 16.07], [9.04, 0.046, 17.148], [2.68, 3.18, 16.897], [7.397, 4.495, 15.71], [7.64, 6.898, 16.857], [2.406, 1.3, 12.801], [5.408, 10.23, 17.497], [7.647, 9.646, 13.284]]}, "structure_after_r2SCAN": {"cell_angstrom": [10.5, 10.5, 30.0], "elements": "O O O O O Si Si Si Si O Si Si O O O O O O O O Si Si O O Si Si O O O O Si O O Si Si O O Si O O Si Si Si Si O Si O O O O O O Si Si O O O Si O O O O O Si O O O O O Si O O Hf O Hf Hf Hf Hf O O O O O O O O O O O Hf O O O O O O O O O O O O O O Hf Hf Hf O O O O O Hf Hf Hf O O O O O Hf Hf Hf Hf Hf Hf O Hf O Hf Hf O O O O O Hf Hf O O Hf O O O O Ra O O O O Ra O Dy O Dy Ra O Ra O Ra Ra", "tags": "01101001111001001110010101100011110000111111101110000111000000000011100122111121112121122122212112121221121221212121121212212222112211112122211211111111111111111", "positions_angstrom": [[1.5, 6.109, 8.809], [0.023, 2.701, 10.949], [9.328, 1.018, 12.622], [9.453, 1.032, 5.482], [9.936, 5.261, 11.809], [4.208, 8.184, 6.487], [9.647, 2.476, 6.277], [6.7, 6.292, 11.8], [9.594, 6.912, 11.768], [3.515, 9.9, 10.946], [7.003, 4.143, 9.71], [3.072, 6.487, 8.675], [7.533, 4.379, 8.178], [6.408, 5.494, 10.389], [8.498, 3.562, 5.863], [2.8, 2.696, 7.801], [2.259, 1.554, 10.07], [2.148, 5.658, 14.864], [2.457, 6.734, 12.413], [9.347, 2.106, 7.84], [7.524, 4.675, 6.592], [9.774, 4.117, 10.622], [7.769, 8.031, 7.92], [8.245, 3.661, 10.626], [6.704, 9.218, 7.95], [10.496, 6.467, 9.037], [5.357, 7.304, 11.957], [3.265, 4.152, 5.716], [8.193, 6.123, 6.207], [9.105, 8.671, 5.68], [2.543, 5.323, 13.387], [4.111, 2.65, 11.651], [9.986, 7.702, 13.064], [5.693, 2.279, 11.495], [9.963, 10.041, 5.993], [0.976, 9.902, 5.474], [5.645, 8.907, 6.765], [2.952, 1.328, 8.665], [5.807, 0.623, 11.227], [1.941, 3.903, 12.761], [3.953, 6.497, 11.734], [2.289, 0.466, 11.262], [10.049, 1.106, 11.23], [3.07, 2.68, 12.888], [9.939, 4.947, 9.241], [2.338, 2.895, 6.244], [6.482, 2.664, 12.812], [3.687, 6.525, 10.164], [5.99, 2.926, 10.0], [3.351, 7.867, 7.84], [0.69, 3.065, 6.112], [9.98, 10.101, 7.615], [4.397, 5.188, 6.355], [4.936, 10.299, 10.124], [5.85, 9.17, 9.394], [4.143, 5.191, 12.773], [5.934, 4.643, 6.152], [2.359, 10.478, 6.089], [3.961, 5.355, 7.923], [3.424, 9.337, 5.667], [2.252, 0.192, 7.721], [2.692, 1.472, 5.494], [4.458, 0.77, 8.929], [8.807, 7.499, 6.814], [10.143, 7.243, 7.677], [4.354, 6.725, 5.74], [10.253, 7.375, 10.338], [7.991, 7.232, 11.493], [9.12, 0.609, 9.987], [9.003, 0.622, 8.397], [7.481, 0.161, 7.967], [0.764, -0.046, 11.242], [4.241, 4.62, 23.832], [5.391, 2.869, 24.257], [8.703, 8.618, 20.054], [3.719, 6.546, 17.224], [0.61, 6.698, 19.045], [1.716, 9.626, 17.892], [10.64, 2.879, 24.261], [1.742, -0.046, 20.416], [4.31, 5.956, 20.574], [1.716, 2.872, 20.49], [2.948, 2.877, 24.207], [7.012, 5.978, 20.522], [5.711, 4.62, 22.443], [5.009, 7.516, 18.418], [9.526, 6.732, 20.363], [5.71, 8.122, 22.44], [10.637, 9.878, 24.256], [7.36, 2.849, 16.946], [8.195, 9.876, 24.206], [8.237, 8.126, 22.249], [5.712, 1.124, 22.438], [5.602, 2.503, 16.251], [2.946, 9.874, 24.203], [9.323, 2.763, 20.02], [2.972, 8.414, 16.637], [2.99, 1.129, 22.248], [9.823, 5.278, 18.373], [2.988, 8.128, 22.244], [9.457, 0.026, 20.058], [5.388, 9.873, 24.253], [5.385, 6.371, 24.255], [7.732, 9.32, 15.634], [5.717, 4.522, 19.854], [1.576, 9.879, 22.73], [3.521, 1.021, 20.19], [8.239, 4.625, 22.251], [10.636, 6.375, 24.257], [1.569, 6.047, 20.666], [8.194, 6.379, 24.206], [7.852, 8.708, 18.362], [6.829, 2.873, 22.731], [7.778, 1.23, 20.152], [1.579, 2.879, 22.732], [4.582, 9.901, 20.273], [7.37, 1.153, 18.242], [8.24, 1.128, 22.25], [7.118, 9.878, 20.682], [8.198, 2.876, 24.208], [2.845, 4.625, 19.983], [4.238, 8.122, 23.829], [9.489, 8.126, 23.834], [8.715, 4.818, 19.976], [6.825, 6.372, 22.732], [9.492, 4.625, 23.835], [2.944, 6.378, 24.199], [4.244, 1.122, 23.832], [0.584, 9.695, 16.253], [0.37, 1.435, 19.894], [6.827, 9.874, 22.731], [0.46, 8.128, 22.444], [2.066, 5.483, 18.143], [6.816, 2.946, 20.67], [0.607, 1.054, 18.044], [4.355, 4.73, 18.364], [9.492, 1.128, 23.835], [4.103, 7.954, 20.207], [0.462, 1.131, 22.444], [2.99, 4.622, 22.246], [1.574, 6.376, 22.728], [10.502, 8.582, 18.633], [8.752, 1.787, 16.016], [0.46, 4.627, 22.442], [7.277, 4.317, 18.506], [1.619, 8.672, 14.23], [4.24, 2.97, 20.152], [3.222, 0.632, 18.208], [3.729, 2.884, 14.31], [6.948, 5.474, 13.122], [9.253, 3.331, 13.897], [2.465, 8.026, 19.158], [5.66, 4.168, 14.472], [4.918, 5.896, 15.838], [9.09, -0.18, 16.983], [2.884, 2.929, 16.777], [7.564, 4.289, 15.575], [7.546, 6.696, 16.668], [2.394, 1.173, 12.736], [5.527, 9.945, 17.233], [7.664, 9.62, 13.155]]}, "notes_on_the_results": {"known_limit": "Where our DFT code holds a lanthanide's 4f shell in the core, it uses pslibrary's PAW files with an added f projector. That projector was set by agreement with VASP, so a repeat in VASP isn't wholly independent. "}, "run_times": ["melt and quench of 2 cells with the learned potential PET-MAD, 64 runs (161 atoms): 2,037 to 5,938 s each on 4 vCPUs (AMD EPYC, Intel Xeon).", "r²SCAN relaxation in our DFT code, 127 runs (161 atoms): 320 to 2,757 s each on 16 vCPUs (AMD EPYC, Intel Xeon).", "HSE06 single point in our DFT code, 4 runs (161 atoms): 553 to 1,303 s each on 16 vCPUs (AMD EPYC, Intel Xeon)."]}